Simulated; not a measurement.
{"formula": "BaAgSF", "space_group": "P4/nmm", "property": "point defect", "of": {"defect": "La on Ba's site"}, "method": {"name": "HSE06 supercell at one k-point, with the atoms held where r²SCAN left them after a search in PBEsol, and corrected for its size", "program": "VASP 6.6.1, with our DFT code for the band gap and the permittivities, and pydefect 0.10.1 for the correction"}, "notes": ["Charges from +1 to −1 were calculated, in a supercell of 48 atoms whose images lie 9.5 Å apart. There, at one mean-value k-point, away from Γ, VASP relaxed nine defect structures with PBEsol, and then, with r²SCAN, the best at each charge that the defect held. A relaxation stops, often at its first step in the second functional, once it is predicted to gain under 4 meV more in the first or 8 meV in the second, and that gain is counted. One that runs out of steps may have up to 50 meV left. The size correction (after Kumagai and Oba) uses a static permittivity of 12.3 to 17.7 by axis.", "Only the nearest neighbours are listed, so longer bonds may be left out.", "The remaining notes are on the crystal's structure and ground state.", "r²SCAN puts Cu's and Ag's filled d levels too high, so such a compound's gap is typically 0.6 to 1.1 eV too narrow, and can close."], "caution": "Some of these results are doubtful; see the notes after them.", "values": {"host_band_gap_eV": 2.52, "stable_charges": [1, 0], "further_charges_may_be_stable": true, "transition_levels": [{"charges": "+1/0", "above_valence_band_eV": null, "below_conduction_band_eV": null}]}, "structure": {"origin_choice": 2, "cell": {"a": 4.245, "c": 9.37}, "sites": [["Ag", "2a", 0.75, 0.25, 0], ["Ba", "2c", 0.25, 0.25, 0.3339], ["S", "2c", 0.25, 0.25, 0.8239], ["F", "2b", 0.75, 0.25, 0.5]], "relaxed_in": "r²SCAN", "starting_structure": "a calculated one from the Materials Project"}, "ground_state": {"method": "r²SCAN", "program": "our DFT code", "energy_above_hull_meV_per_atom": 0, "magnetic_order": "none"}, "notes_on_the_results": {"notes": ["VASP then ran HSE06 on three of the defect's structures and on the perfect cell, with the atoms held. Those are the states that were stable in r²SCAN or might become so, with any other spin that lay lowest in PBEsol but that neither of the two could hold, and the hybrid hasn't tested any other charge. The valence-band top is the perfect cell's highest level, moved by r²SCAN's step from its k-point to the true top, and the gap of 2.5 eV is HSE06's by our DFT code.", "As the Fermi level rises through the gap, the defect's charge goes from +1 to 0. (+1/0) isn't settled: at a charge of 0, the search for a trapped electron found only one that has at most a quarter of its orbital on any one atom, and whose depth this method can't give. It isn't known whether the defect can turn negative.", "Counting from the valence-band top, the study from r²SCAN's energies, in the same gap, has (+1/0) not settled.", "At a charge of +1, it has 4 F at 2.39 Å and 4 S at 3.21 to 3.26 Å, where Ba had 4 F at 2.63 Å and 4 S at 3.35 Å.", "In HSE06 some of the charge is in a band at a charge of 0, so that state is left out.", "Where La has a partly filled d or f shell, its levels are less sure, since its structures and spins come from semilocal functionals, and a hybrid too can misplace such a shell. At a charge of −1 the extra electrons spread widely from each of the search's usual starting structures that settled in PBEsol, whose conduction band lies too low. So three distorted starting structures were relaxed again at a k-point where that band lies 0.23 eV higher. The lowest structure that kept those electrons localised was relaxed in r²SCAN at the usual k-point, and kept them there too.", "These further numbers aren't settled. A state at a charge of 0 isn't counted, since some of the charge is in a band. If it is counted, then by HSE06's own states, at +1, 0 and −1, (+1/0) lies 0.35 eV inside the conduction band. The energy of an electron in a wide orbital depends on the cell. At its one k-point, the perfect crystal's lowest empty level lies 0.68 eV above the conduction-band bottom, and the electron gains up to 0.13 eV by exchange with itself.", "HSE06 often makes so wide a gap too narrow, by a few tenths of an eV or, in the widest, by over 2 eV, so levels may lie further from one edge or both than is given, and one just inside the true gap may be missed."], "on_the_method": {"known_error": "Twenty donors' levels were 0.13 eV from measured ones on average, but the eight deeper than 0.1 eV were 0.3 off and the worst 1.2."}}, "run_times": {"this_property": ["Our DFT code, r²SCAN single point (8 atoms, 64 k-points): 4 s on 4 vCPUs (Intel Xeon 6975P-C).", "Our DFT code, HSE06 single point (8 atoms, 64 k-points): 10 s on 16 vCPUs (AMD EPYC).", "Our DFT code, r²SCAN single point with band energies (8 atoms, 147 k-points, bands at 4 k-points): 12 s on 4 vCPUs (Intel Xeon Platinum 8259CL).", "Our DFT code, r²SCAN DFPT Γ-point phonons, permittivity and Born charges with their ground state (8 atoms, 100 k-points, further k-points of its own for the field's response): 27 s on 16 vCPUs (AMD EPYC).", "pydefect, finite-size charge corrections, 19 runs: 1 to 5 s each on 4 vCPUs (AMD EPYC), summing to 51 s.", "Its runs, timed or not, include those on the perfect crystal, and the semilocal search for the defect's structures."]}}